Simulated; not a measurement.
{"formula": "Y2Mo4O15", "space_group": "P2_1/c", "property": "formation and cohesive energy", "units": {"formation energy": "eV per atom", "cohesive energy": "eV per atom"}, "notes": ["The measured volume is a single paper's, mostly at room temperature, and other papers' can differ from it by 1 or 2%.", "These energies are for 0 K, without zero-point motion, and without spin–orbit coupling unless their method names it.", "The starting structure is a measured one from the Crystallography Open Database, with 42 atoms in the primitive cell.", "The ground states with a U are in PBE+U (U = 4.38 eV on Mo).", "A method without structure_from relaxed the crystal itself. Its time sums all of its runs on this crystal, with any search of magnetic orders. A method with structure_from starts from that ground state, whose runs its time leaves out, and so does one with relaxed_again_from, which then relaxes the crystal by its own method. Runs on elements and free atoms, which many crystals share, are mostly left out too. Machines differ, so like runs' times can differ severalfold. K-points are counted before symmetry."], "caution": "Some of these results are doubtful; see the notes after them.", "calculated": {"the local density approximation": [{"method": "LDA", "program": "our DFT code", "notes": ["Its PAW files were made for PBE, and in tests two programs' LDA formation energies typically differed by 0.01 eV per atom, and by 0.02 in oxides."], "values": {"formation energy": -2.681}, "volume_above_measured_percent": -4.6, "vCPU_hours": 0.38, "longest_run": "Our DFT code, LDA single point with band energies (42 atoms, 20 k-points, bands at 39 k-points): 19 s on 16 vCPUs (Intel Xeon)"}], "GGAs": [{"method": "BLYP", "program": "our DFT code", "values": {"formation energy": -2.644}, "volume_above_measured_percent": 11.3, "vCPU_hours": 0.54, "longest_run": "Our DFT code, BLYP relaxation (42 atoms, 20 k-points, 8 steps): 38 s on 16 vCPUs (Intel Xeon)"}, {"method": "PBE", "program": "VASP 6.6.1", "values": {"formation energy": -2.458}, "volume_above_measured_percent": 6.0}, {"method": "PBE", "program": "our DFT code", "values": {"formation energy": -2.456}, "volume_above_measured_percent": 6.1, "vCPU_hours": 0.43, "longest_run": "Our DFT code, PBE single point (42 atoms, 20 k-points, spin-polarised): 31 s on 16 vCPUs (Intel Xeon)"}, {"method": "PBEsol", "program": "our DFT code", "values": {"formation energy": -2.459}, "volume_above_measured_percent": 0.1, "vCPU_hours": 0.47, "longest_run": "Our DFT code, PBEsol single point (42 atoms, 60 k-points): 24 s on 16 vCPUs (Intel Xeon)"}, {"method": "PBEsol", "program": "VASP 6.6.1", "values": {"formation energy": -2.466}, "volume_above_measured_percent": 0.1}, {"method": "revPBE", "program": "our DFT code", "values": {"formation energy": -2.355}, "volume_above_measured_percent": 12.1, "vCPU_hours": 0.54, "longest_run": "Our DFT code, revPBE single point with band energies (42 atoms, 16 k-points, bands at 63 k-points): 30 s on 16 vCPUs (Intel Xeon)"}, {"method": "RPBE", "program": "our DFT code", "values": {"formation energy": -2.365}, "volume_above_measured_percent": 13.6, "vCPU_hours": 0.49, "longest_run": "Our DFT code, RPBE single point with band energies (42 atoms, 12 k-points, bands at 63 k-points): 29 s on 16 vCPUs (Intel Xeon)"}], "GGAs with dispersion forces": [{"method": "BEEF-vdW", "program": "VASP 6.6.1", "values": {"formation energy": -2.478}, "volume_above_measured_percent": 7.4}, {"method": "optB86b-vdW", "program": "VASP 6.6.1", "values": {"formation energy": -2.554}, "volume_above_measured_percent": 0.1}, {"method": "PBE+D3", "program": "our DFT code", "caution": "Some of these results are doubtful; see the notes after them.", "values": {"formation energy": -2.45}, "volume_above_measured_percent": 1.0, "vCPU_hours": 0.44, "longest_run": "Our DFT code, PBE+D3 relaxation (42 atoms, 20 k-points, 5 steps): 28 s on 16 vCPUs (Intel Xeon)"}, {"method": "rev-vdW-DF2", "program": "VASP 6.6.1", "values": {"formation energy": -2.549}, "volume_above_measured_percent": 0.8}, {"method": "revPBE+D3", "program": "our DFT code", "caution": "Some of these results are doubtful; see the notes after them.", "values": {"formation energy": -2.346}, "volume_above_measured_percent": 0.8, "vCPU_hours": 0.37, "longest_run": "Our DFT code, revPBE+D3 single point with band energies (42 atoms, 20 k-points, bands at 47 k-points): 25 s on 16 vCPUs (AMD EPYC)"}, {"method": "rVV10", "program": "VASP 6.6.1", "values": {"formation energy": -2.598}, "volume_above_measured_percent": 2.3}, {"method": "vdW-DF-cx", "program": "VASP 6.6.1", "values": {"formation energy": -2.48}, "volume_above_measured_percent": 0.0}, {"method": "vdW-DF2", "program": "VASP 6.6.1", "values": {"formation energy": -2.793}, "volume_above_measured_percent": 8.0}, {"method": "vdW-DF3-opt2", "program": "VASP 6.6.1", "values": {"formation energy": -2.577}, "volume_above_measured_percent": 0.1}], "meta-GGAs": [{"method": "LAK", "program": "VASP 6.6.1", "values": {"formation energy": -2.693}, "volume_above_measured_percent": 2.3, "notes_on_the_results": {"notes": ["Its formation energy is from hcp Y (space group P6_3/mmc, ferromagnetic in LAK, unlike the real metal), bcc Mo (space group Im-3m) and O₂ molecules."]}}, {"method": "MS2", "program": "VASP 6.6.1", "values": {"formation energy": -2.446}, "volume_above_measured_percent": 1.1, "notes_on_the_results": {"notes": ["Its formation energy is from hcp Y (space group P6_3/mmc, ferromagnetic in MS2, unlike the real metal), bcc Mo (space group Im-3m) and O₂ molecules."]}}, {"method": "revTPSS", "program": "VASP 6.6.1", "notes": ["In our tests this functional took one or more elements, which it isn't run on, to energies that seem too low by over 0.1 eV per atom. A compound could do the same."], "values": {"formation energy": -2.364}, "volume_above_measured_percent": 3.0}, {"method": "r²SCAN", "program": "our DFT code", "values": {"formation energy": -2.607, "cohesive energy": 6.1}, "volume_above_measured_percent": 0.8, "vCPU_hours": 0.26, "H100_GPU_hours": 0.00088, "longest_run": "Our DFT code, r²SCAN single point (42 atoms, 60 k-points): 1.8 min on 4 vCPUs (AMD EPYC 7R13)", "notes_on_the_results": {"notes": ["Its formation energy is from hcp Y (space group P6_3/mmc, ferromagnetic in r²SCAN, unlike the real metal; the moments lower it by about 40 meV per atom), bcc Mo (space group Im-3m) and O₂ molecules."]}}, {"method": "r²SCAN", "program": "VASP 6.6.1", "values": {"formation energy": -2.615, "cohesive energy": 6.08}, "volume_above_measured_percent": 0.9, "notes_on_the_results": {"notes": ["Its formation energy is from hcp Y (space group P6_3/mmc, ferromagnetic in r²SCAN, unlike the real metal; the moments lower it by about 40 meV per atom), bcc Mo (space group Im-3m) and O₂ molecules."]}}, {"method": "r²SCAN", "program": "ABINIT 10.8.3", "notes": ["With this program's PAW files, the formation energies of some oxides, nitrides and fluorides lay 0.04 to 0.07 eV per atom from another program's in tests."], "values": {"formation energy": -2.599}, "volume_above_measured_percent": 0.7, "notes_on_the_results": {"notes": ["Its formation energy is from hcp Y (space group P6_3/mmc, ferromagnetic in r²SCAN, unlike the real metal; the moments lower it by about 40 meV per atom), bcc Mo (space group Im-3m) and O₂ molecules."]}}, {"method": "r²SCAN+D3", "program": "our DFT code", "caution": "Some of these results are doubtful; see the notes after them.", "values": {"formation energy": -2.609}, "volume_above_measured_percent": -1.1, "vCPU_hours": 0.42, "longest_run": "Our DFT code, r²SCAN+D3 single point with band energies (42 atoms, 20 k-points, bands at 25 k-points): 22 s on 16 vCPUs (Intel Xeon)", "notes_on_the_results": {"notes": ["Its formation energy is from hcp Y (space group P6_3/mmc, ferromagnetic in r²SCAN+D3, unlike the real metal; the moments lower it by about 40 meV per atom), bcc Mo (space group Im-3m) and O₂ molecules."]}}, {"method": "r²SCAN+D4", "program": "our DFT code", "values": {"formation energy": -2.629}, "volume_above_measured_percent": -0.6, "vCPU_hours": 0.45, "longest_run": "Our DFT code, r²SCAN+D4 single point with band energies (42 atoms, 20 k-points, bands at 47 k-points): 28 s on 16 vCPUs (Intel Xeon)", "notes_on_the_results": {"notes": ["Its formation energy is from hcp Y (space group P6_3/mmc, ferromagnetic in r²SCAN+D4, unlike the real metal; the moments lower it by about 40 meV per atom), bcc Mo (space group Im-3m) and O₂ molecules."]}}, {"method": "r²SCAN+rVV10", "program": "our DFT code", "values": {"formation energy": -2.618, "cohesive energy": 6.21}, "volume_above_measured_percent": -1.5, "vCPU_hours": 0.5, "longest_run": "Our DFT code, r²SCAN+rVV10 single point (42 atoms, 60 k-points): 44 s on 16 vCPUs (Intel Xeon)", "notes_on_the_results": {"notes": ["Its formation energy is from hcp Y (space group P6_3/mmc, ferromagnetic in r²SCAN+rVV10, unlike the real metal; the moments lower it by about 40 meV per atom), bcc Mo (space group Im-3m) and O₂ molecules."]}}, {"method": "SCAN", "program": "VASP 6.6.1", "values": {"formation energy": -2.622}, "volume_above_measured_percent": -0.1, "notes_on_the_results": {"notes": ["Its formation energy is from hcp Y (space group P6_3/mmc, ferromagnetic in SCAN, unlike the real metal), bcc Mo (space group Im-3m) and O₂ molecules."]}}], "functionals with a Hubbard U": [{"method": "PBE+U", "program": "our DFT code", "is_fitted_to_such_measurements": true, "notes": ["The reference energies of O₂, F₂, Cl₂ and each metal with a U, and most values of U, were fitted to measured formation enthalpies, which may have included this crystal's."], "values": {"formation energy": -2.517}, "volume_above_measured_percent": 6.0, "vCPU_hours": 0.43, "longest_run": "Our DFT code, PBE+U single point with band energies (42 atoms, 60 k-points, bands at 63 k-points): 25 s on 16 vCPUs (AMD EPYC)"}], "hybrid functionals": [{"method": "B3LYP", "program": "our DFT code", "values": {"formation energy": -2.675}, "volume_above_measured_percent": 6.9, "vCPU_hours": 1.6, "longest_run": "Our DFT code, r²SCAN single point (42 atoms, 60 k-points): 1.8 min on 4 vCPUs (AMD EPYC 7R13)", "notes_on_the_results": {"notes": ["Its formation energy is from hcp Y (space group P6_3/mmc, antiferromagnetic in the lowest state that our search found in B3LYP, unlike the real metal), bcc Mo (space group Im-3m) and O₂ molecules."]}}, {"method": "HSE06", "program": "our DFT code", "values": {"formation energy": -2.446}, "volume_above_measured_percent": 2.7, "vCPU_hours": 1.5, "longest_run": "Our DFT code, HSE06 relaxation (42 atoms, 6 k-points, 7 steps): 2.0 min on 16 vCPUs (Intel Xeon)", "notes_on_the_results": {"notes": ["Its formation energy is from hcp Y (space group P6_3/mmc, ferromagnetic in the lowest state that our search found in HSE06, unlike the real metal; the moments lower it by about 50 meV per atom), bcc Mo (space group Im-3m) and O₂ molecules."]}}, {"method": "HSE06", "program": "VASP 6.6.1", "values": {"formation energy": -2.454}, "volume_above_measured_percent": 2.8, "notes_on_the_results": {"notes": ["Its formation energy is from hcp Y (space group P6_3/mmc, ferromagnetic in the lowest state that our search found in HSE06, unlike the real metal; the moments lower it by about 50 meV per atom), bcc Mo (space group Im-3m) and O₂ molecules."]}}, {"method": "HSE06+D3", "program": "our DFT code", "caution": "Some of these results are doubtful; see the notes after them.", "values": {"formation energy": -2.411}, "volume_above_measured_percent": -2.5, "vCPU_hours": 1.3, "longest_run": "Our DFT code, HSE06+D3 relaxation (42 atoms, 6 k-points, 5 steps): 59 s on 16 vCPUs (AMD EPYC)", "notes_on_the_results": {"notes": ["Its formation energy is from hcp Y (space group P6_3/mmc, antiferromagnetic in the lowest state that our search found in HSE06+D3, unlike the real metal), bcc Mo (space group Im-3m) and O₂ molecules."]}}, {"method": "HSEsol", "program": "our DFT code", "values": {"formation energy": -2.47}, "volume_above_measured_percent": -1.5, "vCPU_hours": 4.8, "longest_run": "Our DFT code, HSEsol relaxation (42 atoms, 6 k-points, 7 steps): 9.2 min on 16 vCPUs (AMD EPYC)", "notes_on_the_results": {"notes": ["Its formation energy is from hcp Y (space group P6_3/mmc, ferromagnetic in the lowest state that our search found in HSEsol, unlike the real metal), bcc Mo (space group Im-3m) and O₂ molecules."]}}, {"method": "PBE0", "program": "our DFT code", "values": {"formation energy": -2.457}, "volume_above_measured_percent": 2.5, "vCPU_hours": 1.8, "longest_run": "Our DFT code, PBE0 relaxation (42 atoms, 6 k-points, 7 steps): 1.9 min on 16 vCPUs (AMD EPYC)", "notes_on_the_results": {"notes": ["Its formation energy is from hcp Y (space group P6_3/mmc, ferromagnetic in the lowest state that our search found in PBE0, unlike the real metal), bcc Mo (space group Im-3m) and O₂ molecules."]}}, {"method": "r²SCAN0", "program": "our DFT code", "values": {"formation energy": -2.554}, "volume_above_measured_percent": -0.5, "vCPU_hours": 1.3, "longest_run": "Our DFT code, r²SCAN single point (42 atoms, 60 k-points): 1.8 min on 4 vCPUs (AMD EPYC 7R13)", "notes_on_the_results": {"notes": ["Its formation energy is from hcp Y (space group P6_3/mmc, antiferromagnetic in the lowest state that our search found in r²SCAN0, unlike the real metal), bcc Mo (space group Im-3m) and O₂ molecules."]}}, {"method": "r²SCANh", "program": "our DFT code", "values": {"formation energy": -2.586}, "volume_above_measured_percent": 0.3, "vCPU_hours": 0.94, "H100_GPU_hours": 0.00092, "longest_run": "Our DFT code, r²SCAN single point (42 atoms, 60 k-points): 1.8 min on 4 vCPUs (AMD EPYC 7R13)", "notes_on_the_results": {"notes": ["Its formation energy is from hcp Y (space group P6_3/mmc, ferromagnetic in the lowest state that our search found in r²SCANh, unlike the real metal; the moments lower it by about 75 meV per atom), bcc Mo (space group Im-3m) and O₂ molecules."]}}]}, "without_a_value": [{"methods": ["AM05 in VASP"], "why": "Our set-up doesn't run it."}, {"methods": ["optB88-vdW in VASP"], "why": "Our set-up doesn't run it."}, {"methods": ["r²SCAN-L in VASP"], "why": "Our set-up doesn't run it."}, {"methods": ["OFR2 in VASP"], "why": "Our set-up doesn't run it."}], "notes_on_the_results": {"notes_on_several_methods": [{"methods": ["PBE+D3", "revPBE+D3", "r²SCAN+D3", "HSE06+D3"], "note": "D3's coefficients change steeply with this crystal's size, which may have given it a false cell, energy, modulus or magnetic order."}]}}